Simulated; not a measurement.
{"series": "Substitutional S at the Frank partial of interstitial type in diamond-cubic elements", "what_changes": "the host", "about": "These values are gathered from the members' own records, and the series may have further members that aren't given here. A pair of members is compared in the methods that have both. The methods disagree on it if two put it in opposite orders, each by more than any stated margin, and it's otherwise too close to tell if one is within that margin. Signs are counted likewise. A percentage is null where the mean size is within the margin. Agreement between methods doesn't show that they're right.", "quantities": [{"quantity": "the binding energy at the best place found, with the Fermi level at mid-gap unless a note says otherwise, in eV (positive for attraction)", "methods_and_checks": ["Plane-wave PAW DFT, on periodic arrays of dislocations 1 to 4 nm apart. r²SCAN relaxed the structures, and the other methods are single points. This kind of calculation missed its small check against measurements. In Si, r²SCAN binds neutral O 44% and neutral B 90% more strongly than measured, and neutral Au 53% more weakly, though measurements average over sites. A weaker check of sites, mostly against images of nitride alloys, passed with 9 of 10: in eight cases in GaN, AlN and diamond (four from one experiment) r²SCAN puts the solute on the observed side of the core, as its size alone would, and in GaN it picks the dislocation that gathers more Al, but not the one that gathers more Mg. Binding energies in other hosts, and the charge levels, are unchecked."], "members": [{"member": "diamond", "note": "Its charge is 0 at the core and +1 in the perfect crystal.", "r²SCAN": 5.42, "HSE06": 5.22, "dielectric-dependent r²SCAN hybrid": 5.35}, {"member": "Si", "note": "Its charge is 0 at the core and +1 in the perfect crystal.", "r²SCAN": 1.52, "HSE06": 1.58, "dielectric-dependent r²SCAN hybrid": 1.57}], "agreement": {"margin": 0.03, "all methods": {"on_each_member's_sign": {"agree": 2, "disagree": 0}, "on_each_pair's_order": {"agree": 1, "disagree": 0}}, "HSE06 against r²SCAN": {"on_each_member's_sign": {"agree": 2, "disagree": 0}, "on_each_pair's_order": {"agree": 1, "disagree": 0}, "mean_difference": -0.07, "mean_absolute_difference_as_percent_of_the_mean_size": 3.7, "mean_absolute_difference_in_changes_between_members_as_percent_of_their_mean_size": 6.7}, "dielectric-dependent r²SCAN hybrid against r²SCAN": {"on_each_member's_sign": {"agree": 2, "disagree": 0}, "on_each_pair's_order": {"agree": 1, "disagree": 0}, "mean_difference": -0.01, "mean_absolute_difference_as_percent_of_the_mean_size": 1.7, "mean_absolute_difference_in_changes_between_members_as_percent_of_their_mean_size": 3.1}}}]}